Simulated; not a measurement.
{"formula": "W2O3(PO4)2", "space_group": "Pnma", "property": "orbital make-up of the electronic states", "method": {"name": "r²SCAN, with Löwdin's projections of the states", "program": "our DFT code", "known_error": "In our tests on 61 crystals, our DFT code and VASP agreed within 0.05 eV on a centre and 1 point on a share nine times in ten, but another choice of orbitals often changes a share by 10 to 60% of itself, and typically moves a centre by 0.1 eV, or by 0.3 for an early metal's d and 0.7 for a metal's p."}, "notes": ["Our DFT code projects the states on free atoms' orbitals, made orthogonal by Löwdin's method, and our own script averages over energy, so counts and shares are approximate.", "A shell's centre is the mean energy of the middle 80% of its filled states, over all its element's atoms, and its marks are the means around their 10% and 90% points. Its count includes its share of the bonds, so a formally empty shell has one too.", "What a shell has below the lowest energy that is counted, as in the 2s bands of N, O and F, is left out, so its count can be short.", "Energies are from the valence-band top, and states are counted down to −12 eV. A shell may have gaps between its marks, so its centre is a mean and needn't be a level. Weight in a distant band can pull a mark far out, and the centre too.", "The shares of the highest filled and the lowest empty state are means over any states that are degenerate with them. Those within 0.3 eV can differ, since a flatter band nearby can outweigh that state.", "The rest of the states lies in shells that aren't named, such as most elements' outer s, or in no orbital, as between the atoms. Most metals' empty p shells aren't projected on, so their neighbours' counts and shares take in part of that weight.", "These states are calculated without spin–orbit coupling, which would split W 5d.", "The remaining notes are on the crystal's structure and ground state.", "The gap in r²SCAN is typically 20 to 30% too narrow, by our tests."], "values": {"filled_shells": {"W 5d": {"electrons_per_atom": 3.1, "centre_eV": -4.14, "lower_mark_eV": -7.4, "upper_mark_eV": -1.8}, "P 3p": {"electrons_per_atom": 1.0, "centre_eV": -5.27, "lower_mark_eV": -7.2, "upper_mark_eV": -2.0}, "O 2p": {"electrons_per_atom": 4.9, "centre_eV": -2.71, "lower_mark_eV": -6.6, "upper_mark_eV": -0.4}}, "shares_within_0.3_eV_of_the_valence_band_top_percent": {"O 2p": 98, "the rest": 1}, "shares_within_0.3_eV_of_the_conduction_band_bottom_percent": {"W 5d": 72, "O 2p": 22, "P 3p": 3, "the rest": 3}, "shares_of_the_highest_filled_state_percent": {"O 2p": 99, "the rest": 1}, "shares_of_the_lowest_empty_state_percent": {"W 5d": 74, "O 2p": 19, "P 3p": 4, "the rest": 3}}, "structure": {"cell": {"a": 15.841, "b": 6.256, "c": 8.019}, "sites": [["W", "4c", 0.0606, 0.25, 0.2356], ["W", "4c", 0.1975, 0.25, 0.597], ["P", "4c", 0.2449, 0.25, 0.003], ["P", "4c", 0.4153, 0.25, 0.5915], ["O", "4c", 0.1043, 0.25, 0.6985], ["O", "4c", 0.1525, 0.25, 0.0399], ["O", "4c", 0.157, 0.25, 0.376], ["O", "4c", 0.2617, 0.25, 0.8148], ["O", "4c", 0.3278, 0.25, 0.5176], ["O", "4c", 0.4813, 0.25, 0.453], ["O", "4c", 0.4881, 0.25, 0.1097], ["O", "8d", 0.0683, 0.5556, 0.206], ["O", "8d", 0.2095, 0.556, 0.5818]], "relaxed_in": "r²SCAN", "starting_structure": "a calculated one from the Materials Project"}, "ground_state": {"method": "r²SCAN", "program": "our DFT code", "energy_above_hull_meV_per_atom": 0, "magnetic_order": "none"}, "run_times": {"this_property": ["Our DFT code, r²SCAN single point with density of states (60 atoms, 36 k-points, 252-point k-mesh for the density of states): 2.1 min on 16 vCPUs (AMD EPYC)."]}}